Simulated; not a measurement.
{"formula": "BiNiSe", "space_group": "P2_13", "property": "Raman spectrum", "method": {"name": "harmonic modes at Γ, from force constants by perturbation theory in r²SCAN", "program": "The DFT code, with our own scripts for the modes and their symmetries", "known_error": "In our tests on 8 metals, half of 23 measured Raman lines were met within 2.1%, but three were 13 to 15% off."}, "notes": ["Only a few kinds of bond are examined in naming a mode's motion, so it may also stretch others.", "The lines' areas aren't calculated.", "The k-points can move a metal's low modes far: in our tests a denser mesh raised one by half in one metal, and made a large imaginary one real in another.", "The vibrations are calculated without spin–orbit coupling, which can shift them with such heavy atoms."], "caution": "Some of these results are doubtful; see the notes after them.", "values": {"lines_allowed_by_symmetry": 14, "strongest_line_cm-1": null, "strongest_line_percent_of_area": null, "strongest_line_efficiency_1e-9_per_cm_per_sr": null, "total_efficiency_1e-9_per_cm_per_sr": null, "lines": [{"frequency_cm-1": 69, "symmetry": "A", "kinetic_energy_and_motion": "Bi 87%"}, {"frequency_cm-1": 70, "symmetry": "T", "kinetic_energy_and_motion": "Bi 72%, Se 17%"}, {"frequency_cm-1": 78, "symmetry": "E", "kinetic_energy_and_motion": "Bi 89%"}, {"frequency_cm-1": 94, "symmetry": "T", "kinetic_energy_and_motion": "Bi 88%"}, {"frequency_cm-1": 125, "symmetry": "T", "kinetic_energy_and_motion": "Se 52%, Bi 37%"}, {"frequency_cm-1": 130, "symmetry": "E", "kinetic_energy_and_motion": "Se 77%, Ni 17%"}, {"frequency_cm-1": 153, "symmetry": "T", "kinetic_energy_and_motion": "Se 61%, Ni 27%"}, {"frequency_cm-1": 154, "symmetry": "A", "kinetic_energy_and_motion": "Se 59%, Ni 28%"}, {"frequency_cm-1": 167, "symmetry": "T", "kinetic_energy_and_motion": "Se 44%, Ni 38%, Bi 17%"}, {"frequency_cm-1": 177, "symmetry": "T", "kinetic_energy_and_motion": "Ni 54%, Se 42%; stretches Ni–Se"}, {"frequency_cm-1": 180, "symmetry": "A", "kinetic_energy_and_motion": "Ni 69%, Se 31%"}, {"frequency_cm-1": 186, "symmetry": "E", "kinetic_energy_and_motion": "Ni 73%, Se 21%; stretches Ni–Se"}, {"frequency_cm-1": 188, "symmetry": "T", "kinetic_energy_and_motion": "Ni 62%, Se 34%; stretches Ni–Se"}, {"frequency_cm-1": 198, "symmetry": "T", "kinetic_energy_and_motion": "Ni 75%, Se 20%; stretches Ni–Se"}], "optical_modes_by_where_symmetry_allows_them": {"Raman": "3A + 3E", "Raman and infrared": "8T"}}, "structure": {"cell": {"a": 6.219}, "sites": [["Bi", "4a", 0.1149, 0.1149, 0.1149], ["Ni", "4a", 0.7676, 0.7676, 0.7676], ["Se", "4a", 0.3746, 0.3746, 0.3746]], "relaxed_in": "r²SCAN", "starting_structure": "a calculated one from the Materials Project"}, "ground_state": {"method": "r²SCAN", "program": "dft", "energy_above_hull_meV_per_atom": 15, "magnetic_order": "none"}, "notes_on_the_results": {"notes": ["In r²SCAN the crystal has no gap, so any laser would be in resonance.", "A separate calculation of its harmonic spectrum, by frozen waves, found no imaginary mode at its own wavevectors."]}, "run_times": {"this_property": ["r²SCAN DFPT Γ-point phonons with their ground state (12 atoms, 432 k-points): 18 min on 16 vCPUs (AMD EPYC)."]}}